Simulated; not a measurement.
{"formula": "Ti5NbSn2", "space_group": "I4/mmm", "property": "plasma frequency and Fermi velocity", "method": {"name": "r²SCAN", "program": "The DFT code and BoltzTraP2 26.3.1", "known_error": "In our tests on 28 metals, its plasma frequencies missed the measured ones by 13% in the median and were mostly too high, most of all in the magnets Fe and FeSn, at 1.7 and 2.6 times the measured."}, "notes": ["BoltzTraP2 interpolated the bands from 2248 irreducible k-points. The sums over the Fermi surface are at 300 K, without spin–orbit coupling, averaged over magnetic domains. The plasma frequency is Drude's, unscreened. All electrons are taken to have one mean free path λ, which isn't calculated. Correlations that make electrons heavier are left out.", "These are the figures of the magnetic order that is given, and can change much with that order.", "The remaining notes are on the crystal's structure and ground state.", "r²SCAN can give a metal moments that are too large, or that the real one lacks, and can choose the wrong order."], "caution": "The crystal's structure or ground state is in some doubt; see the notes after the results.", "values": {"plasma_frequency_eV": 2.06, "rms_fermi_velocity_1e5_m_per_s": 1.97, "resistivity_times_mean_free_path_1e-16_ohm_m2": 25.2, "lowest_plasma_frequency_eV": 1.99, "highest_plasma_frequency_eV": 2.21, "resistivity_times_mean_free_path_along_best_axis_1e-16_ohm_m2": 21.7, "resistivity_times_mean_free_path_along_worst_axis_1e-16_ohm_m2": 27.5}, "structure": {"cell": {"a": 4.872, "c": 12.255}, "sites": [["Ti", "2a", 0, 0, 0], ["Ti", "8g", 0, 0.5, 0.1181], ["Nb", "2b", 0, 0, 0.5], ["Sn", "4e", 0, 0, 0.2501]], "relaxed_in": "r²SCAN", "starting_structure": "a calculated one from the Alexandria database"}, "ground_state": {"method": "r²SCAN", "program": "dft", "energy_above_hull_meV_per_atom": 82, "magnetic_order": "antiferromagnetic"}, "notes_on_the_results": {"notes": ["The plasma frequency is 1.99 eV in the ab plane and 2.21 along c, with a root mean square of 2.06. On their own k-mesh, these sums have 0.77 states per eV and atom at the Fermi level.", "The resistivity times λ is 27.5 × 10⁻¹⁶ Ω m² in the ab plane and 21.7 along c, with a harmonic mean of 25.2.", "The remaining notes are on the crystal's structure and ground state.", "Another structure of this formula, one from OQMD in space group P-4m2, lies 53 meV per atom below the crystal."]}, "run_times": {"this_property": ["r²SCAN single point with band energies, 13 runs (16 atoms, 288 k-points, spin-polarised): from 65 s (bands at 137 k-points) to 2.5 min (bands at 411 k-points) on 16 vCPUs (Intel Xeon), summing to 22 min.", "BoltzTraP2, band interpolation and Boltzmann transport, 5 runs (16 atoms, 28 bands): from 5 s (58 irreducible k-points) to 35 s (2,248 irreducible k-points) on 4 vCPUs (Intel Xeon), summing to 61 s.", "Together these used 5.9 vCPU-hours."]}}